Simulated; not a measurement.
{"material": "amorphous Ge₄₁Sn₁₃Se₂₇Te₁₉", "family": "selector and phase-change alloys", "design": {"base": "Ge", "second": "Te", "second_percent": 19, "third": "Sn", "third_percent": 13, "fourth": "Se", "fourth_percent": 27}, "nominal_atomic_percent": {"Ge": 41.0, "Se": 27.0, "Sn": 13.0, "Te": 19.0}, "method": "One cell of this glass, which learned potentials quenched from the melt and DFT then relaxed. One cell's values scatter about the glass's. The melts were cooled under a load, which was chosen to bring six trial glasses near their measured densities. So fast a quench leaves more disorder than a real glass has, and the composition may really crystallise or unmix. The cells were relaxed in r²SCAN+rVV10 at one k-point, without spin, first by VASP and then more tightly by our DFT code, which moved this cell's atoms by up to 0.64 Å. The density, the neighbours, the spectrum and HSE06's levels are our DFT code's, of the cells as it left them. The moduli, the formation energy and any dielectric constant are VASP's, of the cells as VASP had left them. A cell counts as relaxed if no force is over 0.15 eV/Å. A learned potential proposes how the ions follow a strain or a field, and directions in which it slides are pinned. That can leave one cell's modulus a fifth too high. The moduli are Voigt's averages, an upper bound. Neighbours are counted within 0.4 Å of the sum of their covalent radii but not across four-membered rings, and their means are over the atoms. The mean bond length averages each kind of bond's median. The formation energy is from the elements' crystals and molecules, whose runs had their own cutoff and k-meshes, with no correction. The electrons' responses are plain r²SCAN's. The spectrum is our DFT code's, of independent electrons on a 2×2×2 mesh, with the empty bands raised by HSE06's shift. Tauc's line is fitted where α is 100,000 to 400,000 per cm. The index is at 1550 nm, from that spectrum alone. The index leaves out the defects' absorption, below the Tauc gap or under 0.25 eV in r²SCAN. A nearly gapless cell's index can be a fifth from the others'. In plain r²SCAN this cell's gap is 0.68 eV at Γ, but 0.27 eV on the spectrum's mesh, so a gap at Γ overstates its band gap.", "check_against_measurements": {"summary": "Against measurements on chalcogenide films and glasses, this method's mean error, and its root-mean-square error in a change, were: density 3% low and 4% (32 cases, and 1 with no value); Young's modulus 14% low and 20% (32 cases); index 7% high and 11% (18 cases); dielectric constant κ 4% high and 24% (8 cases, and 2 with no value); Tauc gap 22% low and 29% (27 cases). Over amorphous materials of all sorts, they were 1% high and 2% for 50 bond lengths, and 1% high and 13% for 53 coordination numbers. Between like materials the Tauc gap did no better than predicting no change. There were too few cases to judge dielectric constant κ. No formation energy or thermal conductivity was compared. The check didn't have our DFT code's relaxation, spectra and levels, so the errors with those are untested.", "properties": {"density": {"bar": "met", "least_change_taken_as_resolved": "10%"}, "Young's modulus": {"bar": "missed, with an error in a change of 20%, against a bar of 13% and 44% for predicting no change", "least_change_taken_as_resolved": "22%"}, "refractive index": {"bar": "missed, with an error in a change of 11%, against a bar of 3.5% and 22% for predicting no change", "least_change_taken_as_resolved": "13%"}, "mean bond length": {"bar": "missed, with an error in a change of 2.7% among films, against a bar of 2% and 22% for predicting no change", "least_change_taken_as_resolved": "4%"}, "mean coordination number": {"bar": "missed, with an error in a change of 13% (15% among films), against a bar of 10% and 69% for predicting no change", "least_change_taken_as_resolved": "17%"}}, "failed": {"Tauc gap, between like materials": "an error in a change of 29%, against a bar of 9% and 24% for predicting no change"}}, "atoms_in_the_cell": {"Ge": 41, "Se": 27, "Sn": 13, "Te": 19}, "density_g_per_cm3": 5.382, "youngs_modulus_gpa": null, "mean_coordination": 3.1, "mean_bond_length_angstrom": 2.65, "formation_energy_ev_per_atom": -0.081, "static_dielectric_constant": null, "refractive_index": 4.127, "tauc_gap_ev": 0.598, "bulk_modulus_gpa": null, "shear_modulus_gpa": null, "electronic_dielectric_constant": null, "hse06_gap_between_levels_at_gamma_ev": 0.918, "failures": [], "structure_from_the_learned_potential": {"cubic_cell_side_angstrom": 14.03, "positions_angstrom": {"Ge": [[1.715, 5.012, 1.144], [8.963, 12.814, 8.169], [13.574, 13.303, 5.751], [2.818, 11.138, 12.275], [8.163, 4.25, 3.707], [12.261, 4.147, 13.424], [5.289, 6.599, 2.176], [8.414, 12.006, 11.897], [4.854, 11.785, 13.62], [11.436, 6.055, 1.033], [1.81, 9.093, 9.681], [0.868, 13.138, 11.207], [4.082, 10.022, 9.12], [10.342, 1.733, 6.721], [10.703, 9.756, 13.572], [6.985, 5.105, 8.449], [1.228, 12.393, 3.963], [14.011, 8.657, 11.672], [5.914, 9.702, 0.402], [5.617, 11.955, 9.336], [9.94, 7.122, 10.578], [1.983, 0.294, 2.378], [11.56, 11.407, 3.014], [13.881, 10.528, 2.851], [7.122, 1.756, 0.122], [5.292, 7.036, 8.854], [1.178, 3.179, 4.924], [4.608, 11.351, 3.436], [6.182, 1.28, 8.816], [7.588, 9.895, 2.211], [6.544, 1.183, 11.446], [4.28, 13.137, 1.692], [8.597, 7.795, 2.978], [9.701, 10.871, 1.482], [4.6, 4.055, 13.607], [0.236, 10.914, 0.359], [1.549, 3.106, 11.559], [10.838, 4.594, 7.612], [12.212, 8.494, 7.15], [6.072, 12.809, 11.677], [11.266, 12.47, 5.212]], "Se": [[10.256, 3.887, 5.25], [3.068, 11.446, 5.249], [8.313, 2.376, 8.141], [6.974, 11.163, 4.172], [13.181, 1.622, 5.478], [2.855, 1.354, 4.496], [5.428, 13.449, 7.469], [6.579, 2.923, 5.103], [5.626, 8.729, 10.578], [8.924, 9.635, 11.969], [1.721, 9.198, 13.527], [12.238, 7.978, 13.797], [4.396, 2.869, 8.192], [7.699, 10.794, 8.821], [10.043, 13.143, 10.526], [2.812, 2.796, 0.629], [3.024, 0.131, 10.635], [11.808, 8.555, 9.651], [1.58, 12.824, 13.757], [6.555, 4.059, 1.012], [8.799, 12.734, 0.232], [12.482, 13.509, 2.002], [9.041, 6.516, 1.01], [10.543, 11.109, 7.056], [0.477, 5.138, 12.75], [10.467, 8.623, 4.172], [7.291, 6.492, 4.513]], "Sn": [[6.655, 7.453, 12.924], [2.092, 7.274, 6.278], [12.356, 1.604, 9.327], [4.564, 3.039, 11.157], [5.114, 4.761, 6.318], [11.37, 1.817, 3.172], [2.34, 0.726, 8.068], [9.143, 2.064, 10.834], [13.522, 6.212, 9.91], [11.207, 14.021, 13.6], [12.263, 6.251, 3.704], [4.705, 2.794, 2.999], [8.36, 9.44, 6.226]], "Te": [[0.556, 8.047, 3.343], [13.145, 5.901, 6.888], [0.7, 9.653, 7.313], [7.152, 4.673, 11.042], [9.308, 0.116, 4.767], [12.566, 11.162, 12.289], [13.61, 13.057, 8.418], [9.112, 6.723, 7.989], [0.737, 3.225, 8.913], [3.909, 6.564, 13.604], [4.009, 9.129, 2.172], [13.816, 3.728, 2.597], [11.24, 4.679, 10.881], [13.522, 1.378, 12.107], [2.7, 6.514, 9.326], [9.729, 2.425, 0.346], [4.842, 8.771, 6.843], [3.384, 5.438, 3.669], [6.45, 0.404, 2.397]]}}, "structure_relaxed_by_dft": {"cubic_cell_side_angstrom": 14.096, "positions_angstrom": {"Ge": [[1.76, 5.051, 1.232], [8.874, 12.812, 8.142], [13.622, 13.251, 5.794], [2.862, 11.187, 12.31], [8.28, 4.495, 3.649], [12.252, 4.267, 13.378], [5.178, 6.733, 2.022], [8.487, 11.998, 11.97], [4.87, 11.851, 13.708], [11.589, 6.161, 1.042], [2.026, 8.868, 9.879], [0.889, 13.215, 11.324], [4.249, 9.967, 9.418], [10.413, 1.805, 6.796], [10.79, 9.818, 13.76], [7.288, 4.593, 8.282], [1.18, 12.426, 3.953], [0.032, 9.083, 11.505], [5.919, 9.787, 0.395], [5.658, 12.046, 9.55], [9.639, 7.496, 10.165], [1.987, 0.268, 2.409], [11.617, 11.555, 2.989], [13.899, 10.552, 2.838], [7.207, 1.806, 0.36], [5.586, 6.881, 9.012], [1.168, 3.108, 5.024], [4.561, 11.416, 3.473], [5.782, 1.374, 8.716], [7.587, 10.023, 2.203], [6.77, 1.259, 12.034], [4.249, 13.195, 1.706], [8.621, 7.923, 2.891], [9.726, 10.996, 1.527], [4.533, 4.055, 13.467], [0.177, 10.973, 0.35], [1.493, 3.232, 11.474], [11.148, 4.517, 7.686], [12.451, 8.658, 7.059], [6.179, 12.952, 11.877], [11.289, 12.471, 5.246]], "Se": [[10.378, 3.864, 5.29], [2.987, 11.432, 5.256], [8.262, 2.156, 8.28], [6.908, 11.135, 4.244], [13.279, 1.531, 5.667], [2.856, 1.306, 4.539], [5.377, 13.351, 7.548], [6.714, 3.098, 4.933], [5.896, 8.658, 10.704], [9.033, 9.658, 12.141], [1.628, 9.237, 13.493], [12.429, 8.129, 13.962], [4.186, 2.782, 7.489], [7.713, 10.852, 9.019], [10.026, 13.218, 10.505], [2.73, 2.862, 0.469], [3.046, 0.095, 10.666], [11.647, 8.813, 9.449], [1.597, 12.845, 13.812], [6.496, 4.118, 0.85], [8.92, 12.85, 0.193], [12.565, 13.619, 1.963], [9.184, 6.659, 0.958], [10.454, 11.109, 7.027], [0.333, 5.21, 12.619], [10.435, 8.661, 4.235], [7.198, 6.753, 4.421]], "Sn": [[6.628, 7.446, 13.12], [2.547, 7.091, 6.623], [12.517, 1.414, 9.272], [4.72, 2.806, 11.054], [5.279, 4.895, 6.311], [11.462, 1.804, 3.363], [2.241, 0.556, 8.102], [9.285, 1.823, 10.914], [13.327, 6.595, 10.245], [11.168, 0.302, 13.777], [12.447, 6.216, 3.781], [4.678, 2.782, 2.964], [8.398, 9.195, 6.119]], "Te": [[0.561, 8.131, 3.419], [13.275, 6.026, 7.056], [0.969, 9.465, 7.492], [7.013, 4.805, 10.88], [9.416, 0.134, 4.808], [12.433, 11.504, 12.594], [13.754, 12.841, 8.446], [9.225, 6.432, 7.675], [0.717, 3.127, 8.769], [3.828, 6.593, 13.579], [3.929, 9.272, 2.086], [13.933, 3.721, 2.654], [10.947, 5.22, 11.107], [13.658, 1.402, 12.072], [2.935, 6.323, 9.538], [9.637, 2.554, 0.994], [4.931, 8.877, 7.049], [3.372, 5.491, 3.558], [6.501, 0.295, 2.414]]}}, "structure_as_vasp_had_left_it": {"cubic_cell_side_angstrom": 14.106, "positions_angstrom": {"Ge": [[1.77, 5.074, 1.26], [8.9, 12.773, 8.157], [13.654, 13.254, 5.817], [2.864, 11.254, 12.305], [8.126, 4.385, 3.607], [12.243, 4.324, 13.395], [5.162, 6.751, 2.031], [8.47, 12.021, 12.015], [4.884, 11.907, 13.703], [11.583, 6.179, 1.068], [1.928, 8.98, 9.826], [0.884, 13.319, 11.373], [4.206, 9.929, 9.301], [10.648, 1.791, 6.652], [10.802, 9.851, 13.738], [7.327, 4.583, 8.321], [1.199, 12.447, 3.965], [14.081, 9.023, 11.55], [5.91, 9.82, 0.398], [5.7, 11.912, 9.483], [9.611, 7.536, 10.127], [2.012, 0.311, 2.444], [11.651, 11.524, 2.965], [13.948, 10.549, 2.823], [7.172, 1.84, 0.256], [5.523, 6.845, 9.085], [1.114, 3.181, 5.032], [4.589, 11.468, 3.477], [6.247, 1.123, 8.92], [7.587, 9.981, 2.215], [6.641, 1.28, 11.619], [4.304, 13.273, 1.723], [8.603, 7.872, 2.927], [9.729, 10.97, 1.53], [4.614, 4.063, 13.578], [0.202, 10.975, 0.327], [1.446, 3.287, 11.565], [11.109, 4.505, 7.64], [12.407, 8.615, 7.042], [6.142, 12.936, 11.771], [11.34, 12.454, 5.216]], "Se": [[10.413, 3.864, 5.219], [3.018, 11.476, 5.272], [8.418, 2.255, 8.256], [6.948, 11.162, 4.236], [13.237, 1.514, 5.606], [2.813, 1.382, 4.626], [5.505, 13.345, 7.563], [6.611, 3.052, 5.052], [5.793, 8.672, 10.732], [9.02, 9.668, 12.141], [1.675, 9.258, 13.467], [12.422, 8.152, 13.997], [4.497, 2.657, 8.037], [7.774, 10.744, 8.958], [10.042, 13.189, 10.525], [2.749, 2.871, 0.496], [3.062, 0.218, 10.768], [11.66, 8.809, 9.45], [1.595, 12.891, 13.852], [6.551, 4.166, 1.005], [8.842, 12.839, 0.239], [12.586, 13.582, 1.929], [9.171, 6.62, 0.983], [10.502, 11.089, 7.011], [0.316, 5.293, 12.659], [10.42, 8.618, 4.257], [7.157, 6.621, 4.367]], "Sn": [[6.625, 7.473, 13.145], [2.467, 7.05, 6.621], [12.584, 1.476, 9.254], [4.499, 3.011, 11.052], [5.201, 4.775, 6.527], [11.432, 1.812, 3.202], [2.371, 0.579, 8.147], [9.363, 1.824, 10.92], [13.281, 6.542, 10.25], [11.169, 0.17, 13.718], [12.433, 6.24, 3.799], [4.653, 2.811, 3.012], [8.396, 9.314, 6.165]], "Te": [[0.578, 8.12, 3.393], [13.259, 5.983, 7.051], [0.903, 9.482, 7.399], [6.954, 4.851, 10.904], [9.468, 0.105, 4.774], [12.496, 11.463, 12.509], [13.797, 12.892, 8.473], [9.199, 6.444, 7.636], [0.828, 3.147, 8.776], [3.822, 6.586, 13.61], [3.92, 9.325, 2.102], [13.916, 3.738, 2.65], [10.848, 5.248, 11.164], [13.586, 1.465, 12.114], [2.817, 6.405, 9.58], [9.715, 2.55, 0.751], [4.905, 8.788, 6.99], [3.348, 5.532, 3.599], [6.53, 0.389, 2.45]]}}, "notes_on_the_results": {"why_null": "Values of youngs_modulus_gpa, bulk_modulus_gpa, shear_modulus_gpa, electronic_dielectric_constant and static_dielectric_constant that aren't known to be sound are left out."}, "run_times": ["melt and quench on a learned NEP in LAMMPS, and an anneal on PET-MAD-S 1.6, 6 runs (100 atoms): 995 to 1,108 s each on 4 vCPUs (AMD EPYC).", "r²SCAN+rVV10 relaxation in our DFT code, 6 runs (100 atoms): 71 to 339 s each on 8 vCPUs (AMD EPYC, Intel Xeon).", "r²SCAN optical spectrum and HSE06 levels in our DFT code, 6 runs (100 atoms): 103 to 140 s each on 16 vCPUs (AMD EPYC)."]}